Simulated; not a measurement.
{"material": "AlN with Ga on 50% of the cation sites, stress-free", "series": ["AlN with 24 X on cation sites, in a cell of 48 formula units, stress-free: the element X changes", "AlN with n Ga on cation sites, in a cell of 48 formula units, stress-free: the number n changes", "Wurtzites with 24 Ga on cation sites, in a cell of 48 formula units, stress-free: the host changes"], "method": "Plane-wave PAW DFT in our DFT code, with static nuclei, in a neutral periodic cell of 48 formula units, Al24Ga24N48. Structures were searched with the learned potential PET-MAD, which also proposed the steps, and relaxed on r²SCAN+rVV10's forces at the k-point (¼, ¼, ¼). Values in r²SCAN, PBEsol and LDA are each relaxed again in that functional, on its own lattice, and HSE06's are single points on the r²SCAN+rVV10 structures. Energies, gaps and charges are taken on four k-points that include Γ, after a search for lower electronic states, which also tries spin in the main method, and in the others if the gap is narrow. A gap is between the last filled and the first empty level there, a defect's included. The smooth cutoff is centred at 570 eV, or 510 eV in HSE06. The cell's size and c/a are free, and it keeps its hexagonal or cubic shape. The cations are in one fixed quasi-random arrangement. Coordinations are Hoppe's effective ones, with their weighted bond lengths. The layered structure is the wurtzite's own cell, relaxed with each column's mean buckling held at zero, so it needn't be a minimum. Rock salt and zinc blende have a quasi-random arrangement of their own. Two cells' levels are lined up by the mean electrostatic potential at their N atoms. There is no vibrational, surface or interface energy.", "known_errors": ["The checks against measurements give mean differences, for r²SCAN+rVV10 unless another method is named. Our marks were set beforehand. A value's is in brackets, and changes between compositions or stresses have to be within 50% of their size, with 80% going the right way.", "The lattice constant a, against AlScN and GaScN films: 0.8% off on 13 values (mark 1%); the changes are 31% off; 9 of 9 go the right way. This met our marks.", "The ratio c/a, against AlScN, AlBN, GaScN and ZnMgO films: 0.9% off on 20 values (mark 1.5%); the changes are 33% off; 12 of 12 go the right way. This met our marks.", "The HSE06 gap, against AlScN, AlBN, AlYN and ZnMgO films: 12% off on 13 values (mark 10%); the changes are 39% off; 7 of 8 go the right way. This missed our marks.", "The dopant's share past which rock salt is lower than wurtzite, against where it first appears in films: 33% off on 4 values (mark 25%). This missed our marks. It's 49% against 35 to 40% in AlScN, 37% against 58% in ZnMgO, and 19% against 30% in AlCrN.", "Other dopants weren't checked, nor the effects of vacancies or strain.", "VASP's r²SCAN+rVV10 differs by 1% on 7 energies (of 339 meV per formula unit on average).", "In undoped crystals, on 33 energies (of 350 meV per formula unit on average), the differences from the RPA are 3% for r²SCAN+rVV10, 5% for r²SCAN, 9% for PBEsol, 6% for LDA and 4% for HSE06.", "A doped cell's stress-free phases are searched twice, the second time harder. So a lower form may remain.", "Another quasi-random arrangement of the dopants changed 36 energies between phases by 5% on average, and 27 meV per formula unit at most."], "energy_over_the_wurtzite_phase_meV_per_formula_unit": {"layered hexagonal (held flat)": {"r²SCAN+rVV10": 394.5, "r²SCAN": 403.4, "PBEsol": 364.3, "LDA": 374.4, "HSE06": 393.9, "methods_agree_on_the_sign": "yes"}, "rock salt": {"r²SCAN+rVV10": 642.7, "r²SCAN": 691.3, "PBEsol": 576.3, "LDA": 580.7, "HSE06": 666.4, "methods_agree_on_the_sign": "yes"}, "zinc blende": {"r²SCAN+rVV10": 24.0, "r²SCAN": 24.4, "PBEsol": 21.7, "LDA": 21.2, "HSE06": 29.0, "methods_agree_on_the_sign": "yes"}}, "lowest_of_these": {"r²SCAN+rVV10": "wurtzite", "r²SCAN": "wurtzite", "PBEsol": "wurtzite", "LDA": "wurtzite", "HSE06": "wurtzite"}, "changes": {"from": "AlN, stress-free", "the layered hexagonal (held flat) phase's energy over the wurtzite phase's, in meV per formula unit": {"r²SCAN+rVV10": 177.1, "r²SCAN": 176.0, "PBEsol": 179.6, "LDA": 193.2, "HSE06": 178.0, "methods_agree_on_the_sign": "yes"}, "the rock salt phase's energy over the wurtzite phase's, in meV per formula unit": {"r²SCAN+rVV10": 341.8, "r²SCAN": 349.1, "PBEsol": 367.6, "LDA": 386.7, "HSE06": 376.0, "methods_agree_on_the_sign": "yes"}, "the zinc blende phase's energy over the wurtzite phase's, in meV per formula unit": {"r²SCAN+rVV10": -23.9, "r²SCAN": -23.9, "PBEsol": -22.8, "LDA": -23.9, "HSE06": -23.3, "methods_agree_on_the_sign": "yes"}, "the wurtzite phase's gap, in eV": {"r²SCAN+rVV10": -1.37, "r²SCAN": -1.39, "PBEsol": -1.19, "LDA": -1.23, "HSE06": -1.27, "methods_agree_on_the_sign": "yes"}, "the wurtzite phase's last filled and first empty levels, in eV": {"HSE06": [0.67, -0.6]}}, "phases": {"wurtzite": {"search": "PET-MAD relaxed 51 starts, of which 51 kept this phase, and r²SCAN+rVV10 refined 2.", "r²SCAN+rVV10": {"a_A": 3.138, "c_A": 5.082, "c_over_a": 1.619, "mean_u": 0.3785, "least_and_most_buckling_of_a_column_A": [0.59, 0.65], "volume_per_cation_site_A3": 21.68, "by_element": {"Al": {"coordination": 4.0, "bond_A": 1.892, "bader_charge_e": 2.5}, "Ga": {"coordination": 4.0, "bond_A": 1.942, "bader_charge_e": 1.66}, "N": {"coordination": 4.0, "bond_A": 1.915, "bader_charge_e": -2.08}}}, "r²SCAN": {"a_A": 3.144, "c_A": 5.09}, "PBEsol": {"a_A": 3.146, "c_A": 5.094}, "LDA": {"a_A": 3.119, "c_A": 5.053}, "gap_eV": {"r²SCAN+rVV10": 3.52, "r²SCAN": 3.51, "PBEsol": 2.92, "LDA": 3.19, "HSE06": 4.36}}, "layered hexagonal (held flat)": {"r²SCAN+rVV10": {"a_A": 3.295, "c_A": 4.415, "c_over_a": 1.34, "mean_u": 0.5, "least_and_most_buckling_of_a_column_A": [0.0, 0.0], "volume_per_cation_site_A3": 20.76, "by_element": {"Al": {"coordination": 4.2, "bond_A": 1.935, "bader_charge_e": 2.52}, "Ga": {"coordination": 4.0, "bond_A": 1.965, "bader_charge_e": 1.72}, "N": {"coordination": 4.1, "bond_A": 1.95, "bader_charge_e": -2.12}}}, "r²SCAN": {"a_A": 3.297, "c_A": 4.435}, "PBEsol": {"a_A": 3.304, "c_A": 4.429}, "LDA": {"a_A": 3.278, "c_A": 4.384}, "gap_eV": {"r²SCAN+rVV10": 2.8, "r²SCAN": 2.78, "PBEsol": 2.23, "LDA": 2.5, "HSE06": 3.6}, "last_filled_and_first_empty_levels'_shifts_from_the_wurtzite_phase_eV": {"HSE06": [0.89, 0.14]}}, "rock salt": {"search": "PET-MAD relaxed 51 starts, of which 51 kept this phase, and r²SCAN+rVV10 refined 2.", "r²SCAN+rVV10": {"a_A": 4.127, "volume_per_cation_site_A3": 17.57, "by_element": {"Al": {"coordination": 6.0, "bond_A": 2.044, "bader_charge_e": 2.54}, "Ga": {"coordination": 6.0, "bond_A": 2.081, "bader_charge_e": 1.78}, "N": {"coordination": 6.0, "bond_A": 2.062, "bader_charge_e": -2.16}}}, "r²SCAN": {"a_A": 4.133}, "PBEsol": {"a_A": 4.137}, "LDA": {"a_A": 4.102}, "gap_eV": {"r²SCAN+rVV10": 2.68, "r²SCAN": 2.65, "PBEsol": 1.95, "LDA": 2.02, "HSE06": 3.44}, "last_filled_and_first_empty_levels'_shifts_from_the_wurtzite_phase_eV": {"HSE06": [0.54, -0.38]}}, "zinc blende": {"search": "PET-MAD relaxed 51 starts, of which 51 kept this phase, and r²SCAN+rVV10 refined 2.", "r²SCAN+rVV10": {"a_A": 4.427, "volume_per_cation_site_A3": 21.69, "by_element": {"Al": {"coordination": 4.0, "bond_A": 1.89, "bader_charge_e": 2.49}, "Ga": {"coordination": 4.0, "bond_A": 1.944, "bader_charge_e": 1.64}, "N": {"coordination": 4.0, "bond_A": 1.915, "bader_charge_e": -2.07}}}, "r²SCAN": {"a_A": 4.434}, "PBEsol": {"a_A": 4.437}, "LDA": {"a_A": 4.399}, "gap_eV": {"r²SCAN+rVV10": 3.38, "r²SCAN": 3.38, "PBEsol": 2.79, "LDA": 3.05, "HSE06": 4.21}, "last_filled_and_first_empty_levels'_shifts_from_the_wurtzite_phase_eV": {"HSE06": [-0.05, -0.2]}}}, "r²SCAN+rVV10_structure_of_the_wurtzite_phase": {"cell_A": [[9.415, 0.0, 0.0], [0.0, 10.872, 0.0], [0.0, 0.0, 10.164]], "fractional_positions": {"Al": "0.9988 0.0026 0.9999; 0.1647 0.2491 0.9986; 0.9976 0.0015 0.4999; 0.1650 0.2496 0.5007; 0.9989 0.1681 0.7495; 0.1643 0.4156 0.7487; 0.9989 0.6662 0.2522; 0.9982 0.4992 0.5015; 0.9981 0.6646 0.7477; 0.3332 0.1679 0.2509; 0.5016 0.4162 0.2509; 0.5012 0.2503 0.4984; 0.5009 0.9180 0.2512; 0.5018 0.9173 0.7490; 0.8338 0.2502 0.9959; 0.6683 0.0004 0.4998; 0.8336 0.2500 0.5024; 0.6676 0.1665 0.7473; 0.8333 0.4163 0.7482; 0.6682 0.4995 0.9986; 0.8334 0.9161 0.2516; 0.6681 0.4991 0.5007; 0.8340 0.7499 0.4995; 0.6687 0.6660 0.7487", "Ga": "0.9994 0.1666 0.2502; 0.1662 0.4155 0.2512; 0.9987 0.4984 0.9981; 0.1642 0.7503 0.0007; 0.1656 0.9176 0.2502; 0.1639 0.7500 0.5006; 0.1651 0.9177 0.7506; 0.3338 0.0010 0.0014; 0.5014 0.2503 0.0011; 0.3339 0.0020 0.4995; 0.3333 0.1679 0.7491; 0.5022 0.4163 0.7493; 0.3329 0.4979 0.0004; 0.5019 0.7500 0.9995; 0.3337 0.6668 0.2504; 0.3338 0.4976 0.5003; 0.5025 0.7509 0.5017; 0.3333 0.6667 0.7505; 0.6679 0.0009 0.0004; 0.6672 0.1662 0.2520; 0.8323 0.4166 0.2511; 0.8342 0.7497 0.0005; 0.6672 0.6665 0.2511; 0.8330 0.9165 0.7482", "N": "0.9949 0.9986 0.1864; 0.1696 0.2474 0.1855; 0.9987 0.1672 0.4430; 0.1613 0.4144 0.4429; 0.9992 0.0051 0.6858; 0.1623 0.2513 0.6873; 0.9996 0.1670 0.9377; 0.1659 0.4118 0.9356; 0.9996 0.5034 0.1900; 0.1622 0.7479 0.1922; 0.9954 0.6632 0.4386; 0.1619 0.9197 0.4415; 0.9994 0.4991 0.6891; 0.1618 0.7483 0.6913; 0.9994 0.6654 0.9331; 0.1623 0.9198 0.9424; 0.3375 0.0026 0.1940; 0.4973 0.2513 0.1935; 0.3326 0.1726 0.4382; 0.5056 0.4151 0.4380; 0.3370 0.9979 0.6906; 0.5041 0.2483 0.6849; 0.3302 0.1695 0.9403; 0.5044 0.4185 0.9401; 0.3372 0.4973 0.1923; 0.5007 0.7548 0.1910; 0.3337 0.6669 0.4413; 0.5045 0.9193 0.4369; 0.3298 0.4971 0.6914; 0.5047 0.7517 0.6934; 0.3326 0.6666 0.9412; 0.5007 0.9176 0.9347; 0.6674 0.9963 0.1926; 0.8330 0.2503 0.1830; 0.6684 0.1667 0.4445; 0.8332 0.4152 0.4442; 0.6635 0.0018 0.6866; 0.8333 0.2504 0.6898; 0.6700 0.1683 0.9347; 0.8292 0.4142 0.9356; 0.6631 0.4986 0.1855; 0.8373 0.7516 0.1928; 0.6711 0.6638 0.4427; 0.8336 0.9163 0.4400; 0.6709 0.5020 0.6869; 0.8338 0.7467 0.6864; 0.6682 0.6627 0.9358; 0.8374 0.9183 0.9394"}}, "run_times": ["one phase's search with PET-MAD, and its r²SCAN+rVV10 relaxations in our DFT code, 3 runs (96 atoms): 102 to 151 s each on 4 vCPUs (AMD EPYC).", "one phase's search with PET-MAD, and its r²SCAN+rVV10 relaxations in our DFT code, 3 runs (96 atoms): 102 to 155 s each on 8 vCPUs (AMD EPYC).", "one route's r²SCAN+rVV10 relaxations and elastic bands in our DFT code, with starts and steps from PET-MAD (96 atoms): 666 s on 4 vCPUs (AMD EPYC).", "r²SCAN+rVV10 single points in our DFT code, with a search for lower electronic states and Bader charges (96 atoms): 286 s on 16 vCPUs (AMD EPYC).", "the phases, bands and saddle relaxed again in r²SCAN, in our DFT code, with steps from PET-MAD (96 atoms): 418 s on 8 vCPUs (AMD EPYC).", "r²SCAN single points in our DFT code, with a search for lower electronic states (96 atoms): 70 s on 16 vCPUs (AMD EPYC).", "the phases, bands and saddle relaxed again in PBEsol, in our DFT code, with steps from PET-MAD (96 atoms): 356 s on 8 vCPUs (AMD EPYC).", "PBEsol single points in our DFT code, with a search for lower electronic states (96 atoms): 38 s on 16 vCPUs (AMD EPYC).", "the phases, bands and saddle relaxed again in LDA, in our DFT code, with steps from PET-MAD (96 atoms): 366 s on 8 vCPUs (AMD EPYC).", "LDA single points in our DFT code, with a search for lower electronic states (96 atoms): 43 s on 16 vCPUs (Intel Xeon).", "HSE06 single points in our DFT code, with a search for lower electronic states (96 atoms): 33 s on one H200."]}